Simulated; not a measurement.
{"formula": "RbNpH2Cl8", "space_group": "P-1", "property": "refractive index and optical absorption", "method": {"name": "r²SCAN+rVV10 by independent particles, moved to HSE06's gap, without excitons, local fields, phonons or spin–orbit coupling", "program": "dft", "known_error": "We have no test on magnets, and in our tests on 54 other crystals with direct gaps over 1.2 eV, it missed the refractive index measured below the gap by 3% on average."}, "notes": ["Spin–orbit coupling, which is left out, splits a partly filled f shell, and may change the gap and this spectrum markedly.", "The onsets share the error of HSE06's gap. We have no test on such magnets, and in our tests on four magnetic dioxides of actinides HSE06 missed the measured gap by 0.3 eV on average.", "The remaining notes are on the crystal's structure and ground state.", "A partly filled 5f shell has several states in r²SCAN, and a calculation can end in one that is up to 0.1 eV per atom above the lowest, with another gap and another ranking of the magnetic orders.", "The ground state's moments on neptunium are the spins alone, without the orbital moments that spin–orbit coupling brings. The real moments on neptunium, and their order, may be quite different, or they may vanish.", "r²SCAN puts the filled 5f levels of neptunium too high and the empty ones too low, so the real gap may be much wider than r²SCAN's, as it was by 1.5 to 2 eV in our tests of three dioxides.", "With spin–orbit coupling a gap in r²SCAN+rVV10 is usually too narrow, so it needn't be nearer the real one than the gap without.", "r²SCAN+rVV10 can choose the wrong magnetic order, or give one to a crystal that really has none."], "caution": "Some of these results are doubtful; see the notes after them.", "values": {"refractive_index_at_long_wavelengths": 1.73, "electronic_permittivity": 3.01, "refractive_index_at_589_nm": 1.79, "refractive_index_at_589_nm_by_polarisation": {"at 41° from b": 1.75, "at 40° from c": 1.79, "at 48° from a": 1.82}, "birefringence_at_long_wavelengths": 0.06, "birefringence_at_589_nm": 0.072, "abbe_number": null, "onset_of_direct_absorption_at_1_per_μm_eV": 3.5, "onset_above_band_gap_eV": 0.87, "onset_of_direct_absorption_at_10_per_μm_eV": 3.65, "direct_absorption_at_589_nm_per_μm": 0, "efficiency_of_an_ideal_solar_cell_0.5_μm_thick_by_direct_absorption_percent": 2.3}, "structure": {"cell": {"a": 6.371, "b": 6.207, "c": 9.098, "alpha": 79.54, "beta": 74.58, "gamma": 78.13}, "sites": [["Rb", "1a", 0, 0, 0], ["Np", "1b", 0, 0, 0.5], ["H", "2i", 0.3025, 0.5309, 0.7309], ["Cl", "2i", 0.2554, 0.0871, 0.6416], ["Cl", "2i", 0.2447, 0.6322, 0.4692], ["Cl", "2i", 0.2277, 0.1618, 0.2459], ["Cl", "2i", 0.2946, 0.4824, 0.8769]], "relaxed_in": "r²SCAN+rVV10", "starting_structure": "a calculated one from the Alexandria database"}, "ground_state": {"method": "r²SCAN+rVV10", "program": "dft", "energy_above_hull_meV_per_atom": 24, "magnetic_order": "antiferromagnetic"}, "notes_on_the_results": {"notes": ["Every transition is moved up by 1.57 eV, which makes the least direct gap 2.68 eV, as in HSE06. The band gap in HSE06 is 2.63 eV, and without phonons nothing is absorbed between the two.", "The transition across r²SCAN+rVV10's least direct gap is forbidden or nearly so: its Kane energy 2|p|²/m is under 0.01 eV. No transition at that point up to 3.0 eV higher has a mean Kane energy of 1 eV.", "Direct absorption that is under 1 per μm, but can still matter in a thick piece, begins at the least direct gap of 2.68 eV.", "Some polarisation reaches 1 per μm at 2.76 eV, but from 2.87 to 3.45 eV none does, and only at 3.57 eV do they all. The first polarisation lies at 45° from a and the last at 41° from a, 36° apart. In between, the strongest absorption falls back to 0.02 per μm, at 2.99 eV.", "Up to 10 eV, the mean ε₂, smoothed by 0.1 eV, has 5 peaks, of which the lowest in energy and the most prominent are 1.7 at 3.8 eV, 2.6 at 5.9 eV, 1.8 at 6.9 eV and 2.6 at 8.9 eV.", "The mean index rises by 0.0488 from 656 to 486 nm, for an Abbe number of 16.2, which doesn't count, since the crystal absorbs at or near those wavelengths.", "Sunlight (AM1.5G) offers 4.7 mA/cm² above the band gap of 2.63 eV, of which a film 500 nm thick on a mirror, with no reflection at its front, absorbs 1.1. With only the radiative loss of a perfect absorber with that gap, a film's efficiency would be 2.3%. That is as uncertain as the absorption near the edge.", "The shift exceeds the gap that it corrects, so the strength of the absorption near the edge is uncertain. Where that absorption is strong, the index is uncertain too, even at long wavelengths. In a magnet one shift for all transitions is crude, and those within an ion's own shell, which colour many such crystals, are missing. Local fields would lower the index and the absorption most for light polarised perpendicular to its layers. In our tests on four layered semiconductors, that index less the one within the layers was 0.2 to 0.6 too high, so a large birefringence may be half the real one, and a small one many times too small or of the wrong sign. With Np, spin–orbit coupling could lower the edge by anything from almost nothing to about 1.2 eV, and no value from this spectrum is corrected for that. If p, d or f levels of Np form a band edge, spin–orbit coupling mixes them, which can brighten a weak or forbidden transition, though not one that parity forbids, and can shrink the spread between polarisations. r²SCAN+rVV10 misplaces the f levels of Np, so the transitions from or to them are unreliable.", "A weaker band lies below the main absorption, and the onset at 1 per μm may be either's.", "The remaining notes are on the crystal's structure and ground state.", "The crystal's relaxation moved far from the starting structure."]}, "run_times": {"this_property": ["HSE06 single point with band energies, 2 runs (24 atoms, 12 k-points, bands at 6 k-points, spin-polarised): 14 to 22 min each on 32 vCPUs (Intel Xeon).", "PBEsol+U single point, 2 runs (24 atoms, 8 k-points, spin-polarised): 44 s to 5.7 min each on 4 vCPUs (Intel Xeon).", "PBEsol+U search for the lowest filling of the orbitals (24 atoms, 8 k-points, spin-polarised, light settings): 7.0 min on 4 vCPUs (Intel Xeon).", "r²SCAN+rVV10 single point with independent-particle optics, 2 runs (24 atoms, 60 k-points, spin-polarised): 2.5 min (1 k-point for the optics, 61 empty bands) and 45 min (143 empty bands, k·p interpolation between the k-points) on 16 vCPUs (Intel Xeon).", "Together these used 33 vCPU-hours."]}}